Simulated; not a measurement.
{"formula": "V4MoPt5", "space_group": "P4/mmm", "property": "magnetic ground state among collinear orders", "method": {"name": "r²SCAN", "program": "dft", "known_error": "On metals of V to Ni other than oxides and halides in our tests, it told rightly whether a magnet has a net moment or is an antiferromagnet in 82 of 96, made strong magnets' net moments 14% too large on average, and gave moments to 13 of 22 that have no magnetic order. Its competing phases and elements may have used any of our builds. Put on one zero, their energies agreed within 0.13 meV per atom in nine of ten, but about one magnetic run in fifty ended in another state."}, "notes": ["The moments are spins alone, and a site's is that within a sphere whose radius is about 0.4 of its atom's shortest bond.", "A label such as V1 counts that element's sites, in the structure's order.", "The values with spin–orbit coupling rest on a further run, with no atom moved and the spins started along c. All the others leave it out.", "Plain r²SCAN's moments in the antiferromagnetic metals that we tested were about right where the measured ones are large, but 1 to 2 μB too high where those are about 2 μB or less. Plain r²SCAN also gives moments, small or large, to many metals that have no magnetic order."], "caution": "Some of these results are doubtful; see the notes after them.", "values": {"magnetic_order": "antiferromagnetic", "kind_of_order_is_decided_in_this_method": true, "net_moment_μB_per_formula_unit": 0.0, "site_moments_μB": {"V1": [1.31, -1.31], "V2": [1.06, -1.06], "Mo": [0.09, -0.09]}, "with_spin_orbit": {"sizes_of_spin_moments_μB": {"V": {"from": 1.01, "to": 1.28}}}, "without_it_on_the_same_k_points": {"sizes_of_spin_moments_μB": {"V": {"from": 1.04, "to": 1.3}}}, "list_of_orders": [{"order": "spins opposed in all of the V1–V1 pairs at 2.69 Å, all of the Mo–Mo pairs at 2.69 Å and none of the V2–V2 pairs at 3.88 Å (0.5 μB on Mo)", "energy_meV_per_magnetic_atom": -42}, {"order": "the ground state's order (spins opposed in all of the V1–V1 pairs at 2.69 Å and none of the V2–V2 pairs at 3.88 Å)", "energy_meV_per_magnetic_atom": -37}, {"order": "spins opposed in all of the V1–V1 pairs at 2.69 Å and all of the V2–V2 pairs at 3.88 Å (0.9 μB on V)", "energy_meV_per_magnetic_atom": -33}, {"order": "no moments", "energy_meV_per_magnetic_atom": 0}]}, "structure": {"cell": {"a": 2.707, "c": 19.685}, "sites": [["V", "2g", 0, 0, 0.2044], ["V", "2g", 0, 0, 0.4014], ["Mo", "1a", 0, 0, 0], ["Pt", "1d", 0.5, 0.5, 0.5], ["Pt", "2h", 0.5, 0.5, 0.1039], ["Pt", "2h", 0.5, 0.5, 0.3038]], "relaxed_in": "r²SCAN", "starting_structure": "a calculated one from the Alexandria database"}, "ground_state": {"method": "r²SCAN", "program": "dft", "energy_above_hull_meV_per_atom": 44}, "notes_on_the_results": {"notes": ["By their coarse meshes of k-points, the list's energies can be several meV off.", "Spins are opposed in all of the V1–V1 pairs at 2.71 Å and in all of the V2–V2 pairs at 2.71 Å. The spins form alternating (110) layers, 1.9 Å apart. Only some starts reach its moments, and DFT often gives such a metal moments that the real one lacks, so this one's may not be real.", "This is the lowest state found from 16 collinear starts. The list's distances and energies, per V, are from rougher runs with fewer k-points, on the structure relaxed from parallel spins. With the two compared states relaxed and with the full k-points, this state lies 44 meV per V below the state without moments. The order that is lowest in the list has no final run to set against this one, so the pattern of the opposed spins is in doubt. The list leaves out further states, from −31 up."]}}